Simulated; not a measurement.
{"series": "A molecule breaks one of a surface atom's bonds (the etchant: HF; the proton's relay: H₂O; the atom's end groups: (SH); the atom's bonds to the solid: 3; the kind of bond: one to the solid)", "what_changes": "the surface and its site, and where an atom has unlike bonds the one that breaks", "about": "These values are gathered from the members' own records, and the series may have further members that aren't given here. A pair of members is compared in the methods that have both. The methods disagree on it if two put it in opposite orders, each by more than any stated margin, and it's otherwise too close to tell if one is within that margin. Signs are counted likewise. A percentage is null where the mean size is within the margin. Agreement between methods doesn't show that they're right.", "quantities": [{"quantity": "the barrier from the lowest earlier minimum on the surface to the saddle, in eV", "methods_and_checks": ["Plane-wave PAW DFT on slabs in VASP 6.6.1, with no zero-point terms. A learned potential proposed the structures, r²SCAN+rVV10 converged them, and any other method is a single point on those. Where 17 saddles from the same search were set against experiments, mostly for small molecules on silicon and metals, r²SCAN+rVV10's energy from the gas was off by 0.38 eV on average (70% of their mean size), and too low in 16. Against seven measured activation energies of eliminations from silanes, halodisilanes and germanes in the gas, r²SCAN+rVV10 with zero-point terms was off by 0.18 eV on average (8%), and missed our mark on the changes between like reactions (0.28 eV off, or about 100% of their mean size). On those molecules ωB97M-V (7%) and CCSD(T) (5%) met our marks. The highest step of one atom's removal didn't predict the measured activation energies of eight whole etches of Si and SiO₂, and missed our mark. Three of those, all by halogens or their atoms, had a stage for which no path to a stable product was found, and the other five were off by 0.8 eV on average (about 80%). These checks, and any counts of repeated searches, are from calculations in our DFT code, another code. The quickest 26 of 28 steps that were searched afresh in both codes had the same sort of outcome, though in one a search found only a part of the path. Their r²SCAN+rVV10 barriers and other energies differed by a mean 0.018 eV (under 2%), and by at most 0.05 eV but for two reaction energies (0.13 and 0.28 eV), whose searches probably found different products. The other 2 weren't compared. RPBE has no dispersion term, so can put a state that dispersion binds, as it does a large adsorbed molecule, far too high. The methods' agreement is therefore also counted without it. A value “on a cluster” is a hybrid's on the slab, corrected to the named method on a cluster that is cut from it, and so isn't independent of that hybrid's."], "members": [{"member": "α-cristobalite SiO₂(101) with 4.9 single silanols per nm²; site 1; (*O)₃Si(SH); bond to *O (a back bond)", "r²SCAN+rVV10": 1.47, "CCSD(T) on a cluster": 1.51, "HSE06-D3(BJ)": 1.51, "rev-vdW-DF2": 1.54, "RPBE": 1.66, "ωB97M-V on a cluster": 1.41}, {"member": "β-Si₃N₄(0001) with 6.0 NH₂ and 6.0 NH per nm²; site 1; (*N)₂(*NH)Si(SH); bond to *NH (a back bond)", "note": "Its own record lists a doubt. In its adsorbed complex a proton is shared or has passed to a base. Its path passes a lower adduct in which the bond stays as a dative one (intermediate 5, 0.68 eV below the product in r²SCAN+rVV10 with the relay still bound, and perhaps far less without it), and like steps that are written as additions stop at that adduct.", "r²SCAN+rVV10": 2.17, "HSE06-D3(BJ)": 2.24, "rev-vdW-DF2": 2.24, "RPBE": 2.49, "ωB97M-V on a cluster": 2.07}], "agreement": {"margin": 0.03, "all methods but CCSD(T) on a cluster and RPBE and ωB97M-V on a cluster": {"on_each_member's_sign": {"agree": 2, "disagree": 0}, "on_each_pair's_order": {"agree": 1, "disagree": 0}}, "all methods": {"on_each_member's_sign": {"agree": 2, "disagree": 0}, "on_each_pair's_order": {"agree": 1, "disagree": 0}}, "HSE06-D3(BJ) against r²SCAN+rVV10": {"on_each_member's_sign": {"agree": 2, "disagree": 0}, "on_each_pair's_order": {"agree": 1, "disagree": 0}, "mean_difference": 0.055, "mean_absolute_difference_as_percent_of_the_mean_size": 3.0, "mean_absolute_difference_in_changes_between_members_as_percent_of_their_mean_size": 4.3}, "rev-vdW-DF2 against r²SCAN+rVV10": {"on_each_member's_sign": {"agree": 2, "disagree": 0}, "on_each_pair's_order": {"agree": 1, "disagree": 0}, "mean_difference": 0.07, "mean_absolute_difference_as_percent_of_the_mean_size": 3.8, "mean_absolute_difference_in_changes_between_members_as_percent_of_their_mean_size": 0.0}, "RPBE against r²SCAN+rVV10": {"on_each_member's_sign": {"agree": 2, "disagree": 0}, "on_each_pair's_order": {"agree": 1, "disagree": 0}, "mean_difference": 0.255, "mean_absolute_difference_as_percent_of_the_mean_size": 14.0, "mean_absolute_difference_in_changes_between_members_as_percent_of_their_mean_size": 18.6}, "ωB97M-V on a cluster against r²SCAN+rVV10": {"on_each_member's_sign": {"agree": 2, "disagree": 0}, "on_each_pair's_order": {"agree": 1, "disagree": 0}, "mean_difference": -0.08, "mean_absolute_difference_as_percent_of_the_mean_size": 4.4, "mean_absolute_difference_in_changes_between_members_as_percent_of_their_mean_size": 5.7}}}, {"quantity": "the largest rise on the whole way from the reactants to the products, any desorption included, in eV", "methods_and_checks": ["Plane-wave PAW DFT on slabs in VASP 6.6.1, with no zero-point terms. A learned potential proposed the structures, r²SCAN+rVV10 converged them, and any other method is a single point on those. Where 17 saddles from the same search were set against experiments, mostly for small molecules on silicon and metals, r²SCAN+rVV10's energy from the gas was off by 0.38 eV on average (70% of their mean size), and too low in 16. Against seven measured activation energies of eliminations from silanes, halodisilanes and germanes in the gas, r²SCAN+rVV10 with zero-point terms was off by 0.18 eV on average (8%), and missed our mark on the changes between like reactions (0.28 eV off, or about 100% of their mean size). On those molecules ωB97M-V (7%) and CCSD(T) (5%) met our marks. The highest step of one atom's removal didn't predict the measured activation energies of eight whole etches of Si and SiO₂, and missed our mark. Three of those, all by halogens or their atoms, had a stage for which no path to a stable product was found, and the other five were off by 0.8 eV on average (about 80%). These checks, and any counts of repeated searches, are from calculations in our DFT code, another code. The quickest 26 of 28 steps that were searched afresh in both codes had the same sort of outcome, though in one a search found only a part of the path. Their r²SCAN+rVV10 barriers and other energies differed by a mean 0.018 eV (under 2%), and by at most 0.05 eV but for two reaction energies (0.13 and 0.28 eV), whose searches probably found different products. The other 2 weren't compared. RPBE has no dispersion term, so can put a state that dispersion binds, as it does a large adsorbed molecule, far too high. The methods' agreement is therefore also counted without it. A value “on a cluster” is a hybrid's on the slab, corrected to the named method on a cluster that is cut from it, and so isn't independent of that hybrid's."], "members": [{"member": "α-cristobalite SiO₂(101) with 4.9 single silanols per nm²; site 1; (*O)₃Si(SH); bond to *O (a back bond)", "note": "It includes the relay's own desorption. In r²SCAN+rVV10 its surface after the step lies 0.90 eV above the lowest product found, so a better way to the gas may need up to that much less.", "r²SCAN+rVV10": 1.82, "CCSD(T) on a cluster": 1.73, "HSE06-D3(BJ)": 1.83, "rev-vdW-DF2": 1.89, "RPBE": 1.81, "ωB97M-V on a cluster": 1.75}, {"member": "β-Si₃N₄(0001) with 6.0 NH₂ and 6.0 NH per nm²; site 1; (*N)₂(*NH)Si(SH); bond to *NH (a back bond)", "note": "Its own record lists a doubt. In its adsorbed complex a proton is shared or has passed to a base. Its path passes a lower adduct in which the bond stays as a dative one (intermediate 5, 0.68 eV below the product in r²SCAN+rVV10 with the relay still bound, and perhaps far less without it), and like steps that are written as additions stop at that adduct. It includes the relay's own desorption.", "r²SCAN+rVV10": 2.7, "HSE06-D3(BJ)": 2.69, "rev-vdW-DF2": 2.69, "RPBE": 2.49, "ωB97M-V on a cluster": 2.55}], "agreement": {"margin": 0.03, "all methods but CCSD(T) on a cluster and RPBE and ωB97M-V on a cluster": {"on_each_member's_sign": {"agree": 2, "disagree": 0}, "on_each_pair's_order": {"agree": 1, "disagree": 0}}, "all methods": {"on_each_member's_sign": {"agree": 2, "disagree": 0}, "on_each_pair's_order": {"agree": 1, "disagree": 0}}, "HSE06-D3(BJ) against r²SCAN+rVV10": {"on_each_member's_sign": {"agree": 2, "disagree": 0}, "on_each_pair's_order": {"agree": 1, "disagree": 0}, "mean_difference": 0.0, "mean_absolute_difference_as_percent_of_the_mean_size": 0.4, "mean_absolute_difference_in_changes_between_members_as_percent_of_their_mean_size": 2.3}, "rev-vdW-DF2 against r²SCAN+rVV10": {"on_each_member's_sign": {"agree": 2, "disagree": 0}, "on_each_pair's_order": {"agree": 1, "disagree": 0}, "mean_difference": 0.03, "mean_absolute_difference_as_percent_of_the_mean_size": 1.8, "mean_absolute_difference_in_changes_between_members_as_percent_of_their_mean_size": 9.1}, "RPBE against r²SCAN+rVV10": {"on_each_member's_sign": {"agree": 2, "disagree": 0}, "on_each_pair's_order": {"agree": 1, "disagree": 0}, "mean_difference": -0.11, "mean_absolute_difference_as_percent_of_the_mean_size": 4.9, "mean_absolute_difference_in_changes_between_members_as_percent_of_their_mean_size": 22.7}, "ωB97M-V on a cluster against r²SCAN+rVV10": {"on_each_member's_sign": {"agree": 2, "disagree": 0}, "on_each_pair's_order": {"agree": 1, "disagree": 0}, "mean_difference": -0.11, "mean_absolute_difference_as_percent_of_the_mean_size": 4.9, "mean_absolute_difference_in_changes_between_members_as_percent_of_their_mean_size": 9.1}}}, {"quantity": "the saddle's energy from the gas, in eV", "methods_and_checks": ["Plane-wave PAW DFT on slabs in VASP 6.6.1, with no zero-point terms. A learned potential proposed the structures, r²SCAN+rVV10 converged them, and any other method is a single point on those. Where 17 saddles from the same search were set against experiments, mostly for small molecules on silicon and metals, r²SCAN+rVV10's energy from the gas was off by 0.38 eV on average (70% of their mean size), and too low in 16. Against seven measured activation energies of eliminations from silanes, halodisilanes and germanes in the gas, r²SCAN+rVV10 with zero-point terms was off by 0.18 eV on average (8%), and missed our mark on the changes between like reactions (0.28 eV off, or about 100% of their mean size). On those molecules ωB97M-V (7%) and CCSD(T) (5%) met our marks. The highest step of one atom's removal didn't predict the measured activation energies of eight whole etches of Si and SiO₂, and missed our mark. Three of those, all by halogens or their atoms, had a stage for which no path to a stable product was found, and the other five were off by 0.8 eV on average (about 80%). These checks, and any counts of repeated searches, are from calculations in our DFT code, another code. The quickest 26 of 28 steps that were searched afresh in both codes had the same sort of outcome, though in one a search found only a part of the path. Their r²SCAN+rVV10 barriers and other energies differed by a mean 0.018 eV (under 2%), and by at most 0.05 eV but for two reaction energies (0.13 and 0.28 eV), whose searches probably found different products. The other 2 weren't compared. RPBE has no dispersion term, so can put a state that dispersion binds, as it does a large adsorbed molecule, far too high. The methods' agreement is therefore also counted without it. A value “on a cluster” is a hybrid's on the slab, corrected to the named method on a cluster that is cut from it, and so isn't independent of that hybrid's."], "members": [{"member": "α-cristobalite SiO₂(101) with 4.9 single silanols per nm²; site 1; (*O)₃Si(SH); bond to *O (a back bond)", "r²SCAN+rVV10": 0.06, "CCSD(T) on a cluster": 0.32, "HSE06-D3(BJ)": 0.2, "rev-vdW-DF2": 0.22, "RPBE": 0.88, "ωB97M-V on a cluster": 0.16}, {"member": "β-Si₃N₄(0001) with 6.0 NH₂ and 6.0 NH per nm²; site 1; (*N)₂(*NH)Si(SH); bond to *NH (a back bond)", "note": "Its own record lists a doubt. In its adsorbed complex a proton is shared or has passed to a base. Its path passes a lower adduct in which the bond stays as a dative one (intermediate 5, 0.68 eV below the product in r²SCAN+rVV10 with the relay still bound, and perhaps far less without it), and like steps that are written as additions stop at that adduct.", "r²SCAN+rVV10": 0.78, "HSE06-D3(BJ)": 0.99, "rev-vdW-DF2": 0.9, "RPBE": 1.79, "ωB97M-V on a cluster": 0.93}], "agreement": {"margin": 0.03, "all methods but CCSD(T) on a cluster and RPBE and ωB97M-V on a cluster": {"on_each_member's_sign": {"agree": 2, "disagree": 0}, "on_each_pair's_order": {"agree": 1, "disagree": 0}}, "all methods": {"on_each_member's_sign": {"agree": 2, "disagree": 0}, "on_each_pair's_order": {"agree": 1, "disagree": 0}}, "HSE06-D3(BJ) against r²SCAN+rVV10": {"on_each_member's_sign": {"agree": 2, "disagree": 0}, "on_each_pair's_order": {"agree": 1, "disagree": 0}, "mean_difference": 0.175, "mean_absolute_difference_as_percent_of_the_mean_size": 41.7, "mean_absolute_difference_in_changes_between_members_as_percent_of_their_mean_size": 9.7}, "rev-vdW-DF2 against r²SCAN+rVV10": {"on_each_member's_sign": {"agree": 2, "disagree": 0}, "on_each_pair's_order": {"agree": 1, "disagree": 0}, "mean_difference": 0.14, "mean_absolute_difference_as_percent_of_the_mean_size": 33.3, "mean_absolute_difference_in_changes_between_members_as_percent_of_their_mean_size": 5.6}, "RPBE against r²SCAN+rVV10": {"on_each_member's_sign": {"agree": 2, "disagree": 0}, "on_each_pair's_order": {"agree": 1, "disagree": 0}, "mean_difference": 0.915, "mean_absolute_difference_as_percent_of_the_mean_size": 217.9, "mean_absolute_difference_in_changes_between_members_as_percent_of_their_mean_size": 26.4}, "ωB97M-V on a cluster against r²SCAN+rVV10": {"on_each_member's_sign": {"agree": 2, "disagree": 0}, "on_each_pair's_order": {"agree": 1, "disagree": 0}, "mean_difference": 0.125, "mean_absolute_difference_as_percent_of_the_mean_size": 29.8, "mean_absolute_difference_in_changes_between_members_as_percent_of_their_mean_size": 6.9}}}, {"quantity": "the adsorption energy, in eV", "methods_and_checks": ["Plane-wave PAW DFT on slabs in VASP 6.6.1, with no zero-point terms. A learned potential proposed the structures, r²SCAN+rVV10 converged them, and any other method is a single point on those. Where 17 saddles from the same search were set against experiments, mostly for small molecules on silicon and metals, r²SCAN+rVV10's energy from the gas was off by 0.38 eV on average (70% of their mean size), and too low in 16. Against seven measured activation energies of eliminations from silanes, halodisilanes and germanes in the gas, r²SCAN+rVV10 with zero-point terms was off by 0.18 eV on average (8%), and missed our mark on the changes between like reactions (0.28 eV off, or about 100% of their mean size). On those molecules ωB97M-V (7%) and CCSD(T) (5%) met our marks. The highest step of one atom's removal didn't predict the measured activation energies of eight whole etches of Si and SiO₂, and missed our mark. Three of those, all by halogens or their atoms, had a stage for which no path to a stable product was found, and the other five were off by 0.8 eV on average (about 80%). These checks, and any counts of repeated searches, are from calculations in our DFT code, another code. The quickest 26 of 28 steps that were searched afresh in both codes had the same sort of outcome, though in one a search found only a part of the path. Their r²SCAN+rVV10 barriers and other energies differed by a mean 0.018 eV (under 2%), and by at most 0.05 eV but for two reaction energies (0.13 and 0.28 eV), whose searches probably found different products. The other 2 weren't compared. RPBE has no dispersion term, so can put a state that dispersion binds, as it does a large adsorbed molecule, far too high. The methods' agreement is therefore also counted without it. A value “on a cluster” is a hybrid's on the slab, corrected to the named method on a cluster that is cut from it, and so isn't independent of that hybrid's."], "members": [{"member": "α-cristobalite SiO₂(101) with 4.9 single silanols per nm²; site 1; (*O)₃Si(SH); bond to *O (a back bond)", "r²SCAN+rVV10": -1.41, "CCSD(T) on a cluster": -1.19, "HSE06-D3(BJ)": -1.32, "rev-vdW-DF2": -1.32, "RPBE": -0.78, "ωB97M-V on a cluster": -1.25}, {"member": "β-Si₃N₄(0001) with 6.0 NH₂ and 6.0 NH per nm²; site 1; (*N)₂(*NH)Si(SH); bond to *NH (a back bond)", "note": "Its own record lists a doubt. In its adsorbed complex a proton is shared or has passed to a base. Its path passes a lower adduct in which the bond stays as a dative one (intermediate 5, 0.68 eV below the product in r²SCAN+rVV10 with the relay still bound, and perhaps far less without it), and like steps that are written as additions stop at that adduct.", "r²SCAN+rVV10": -1.4, "HSE06-D3(BJ)": -1.26, "rev-vdW-DF2": -1.34, "RPBE": -0.7, "ωB97M-V on a cluster": -1.14}], "agreement": {"margin": 0.03, "all methods but CCSD(T) on a cluster and RPBE and ωB97M-V on a cluster": {"on_each_member's_sign": {"agree": 2, "disagree": 0}, "on_each_pair's_order": {"agree": 0, "disagree": 0, "too_close_to_tell": 1}}, "all methods": {"on_each_member's_sign": {"agree": 2, "disagree": 0}, "on_each_pair's_order": {"agree": 0, "disagree": 0, "too_close_to_tell": 1}}, "HSE06-D3(BJ) against r²SCAN+rVV10": {"on_each_member's_sign": {"agree": 2, "disagree": 0}, "on_each_pair's_order": {"agree": 0, "disagree": 0, "too_close_to_tell": 1}, "mean_difference": 0.115, "mean_absolute_difference_as_percent_of_the_mean_size": 8.2, "mean_absolute_difference_in_changes_between_members_as_percent_of_their_mean_size": null}, "rev-vdW-DF2 against r²SCAN+rVV10": {"on_each_member's_sign": {"agree": 2, "disagree": 0}, "on_each_pair's_order": {"agree": 0, "disagree": 0, "too_close_to_tell": 1}, "mean_difference": 0.075, "mean_absolute_difference_as_percent_of_the_mean_size": 5.3, "mean_absolute_difference_in_changes_between_members_as_percent_of_their_mean_size": null}, "RPBE against r²SCAN+rVV10": {"on_each_member's_sign": {"agree": 2, "disagree": 0}, "on_each_pair's_order": {"agree": 0, "disagree": 0, "too_close_to_tell": 1}, "mean_difference": 0.665, "mean_absolute_difference_as_percent_of_the_mean_size": 47.3, "mean_absolute_difference_in_changes_between_members_as_percent_of_their_mean_size": null}, "ωB97M-V on a cluster against r²SCAN+rVV10": {"on_each_member's_sign": {"agree": 2, "disagree": 0}, "on_each_pair's_order": {"agree": 0, "disagree": 0, "too_close_to_tell": 1}, "mean_difference": 0.21, "mean_absolute_difference_as_percent_of_the_mean_size": 14.9, "mean_absolute_difference_in_changes_between_members_as_percent_of_their_mean_size": null}}}, {"quantity": "the reaction energy, in eV", "methods_and_checks": ["Plane-wave PAW DFT on slabs in VASP 6.6.1, with no zero-point terms. A learned potential proposed the structures, r²SCAN+rVV10 converged them, and any other method is a single point on those. Where 17 saddles from the same search were set against experiments, mostly for small molecules on silicon and metals, r²SCAN+rVV10's energy from the gas was off by 0.38 eV on average (70% of their mean size), and too low in 16. Against seven measured activation energies of eliminations from silanes, halodisilanes and germanes in the gas, r²SCAN+rVV10 with zero-point terms was off by 0.18 eV on average (8%), and missed our mark on the changes between like reactions (0.28 eV off, or about 100% of their mean size). On those molecules ωB97M-V (7%) and CCSD(T) (5%) met our marks. The highest step of one atom's removal didn't predict the measured activation energies of eight whole etches of Si and SiO₂, and missed our mark. Three of those, all by halogens or their atoms, had a stage for which no path to a stable product was found, and the other five were off by 0.8 eV on average (about 80%). These checks, and any counts of repeated searches, are from calculations in our DFT code, another code. The quickest 26 of 28 steps that were searched afresh in both codes had the same sort of outcome, though in one a search found only a part of the path. Their r²SCAN+rVV10 barriers and other energies differed by a mean 0.018 eV (under 2%), and by at most 0.05 eV but for two reaction energies (0.13 and 0.28 eV), whose searches probably found different products. The other 2 weren't compared. RPBE has no dispersion term, so can put a state that dispersion binds, as it does a large adsorbed molecule, far too high. The methods' agreement is therefore also counted without it. A value “on a cluster” is a hybrid's on the slab, corrected to the named method on a cluster that is cut from it, and so isn't independent of that hybrid's."], "members": [{"member": "α-cristobalite SiO₂(101) with 4.9 single silanols per nm²; site 1; (*O)₃Si(SH); bond to *O (a back bond)", "note": "It's to the lowest product found, which is at another bond or site than the path. The path's own is +0.41 eV in r²SCAN+rVV10.", "r²SCAN+rVV10": -0.49, "HSE06-D3(BJ)": -0.33, "rev-vdW-DF2": -0.38, "RPBE": -0.08}, {"member": "β-Si₃N₄(0001) with 6.0 NH₂ and 6.0 NH per nm²; site 1; (*N)₂(*NH)Si(SH); bond to *NH (a back bond)", "note": "Its own record lists a doubt. In its adsorbed complex a proton is shared or has passed to a base. Its path passes a lower adduct in which the bond stays as a dative one (intermediate 5, 0.68 eV below the product in r²SCAN+rVV10 with the relay still bound, and perhaps far less without it), and like steps that are written as additions stop at that adduct. It's to the lowest product found. The path's own is +1.31 eV in r²SCAN+rVV10. The lowest product also has Si85–N100 formed, which its energy includes.", "r²SCAN+rVV10": 1.2, "HSE06-D3(BJ)": 1.34, "rev-vdW-DF2": 1.24, "RPBE": 1.69}], "agreement": {"margin": 0.03, "all methods but RPBE": {"on_each_member's_sign": {"agree": 2, "disagree": 0}, "on_each_pair's_order": {"agree": 1, "disagree": 0}}, "all methods": {"on_each_member's_sign": {"agree": 2, "disagree": 0}, "on_each_pair's_order": {"agree": 1, "disagree": 0}}, "HSE06-D3(BJ) against r²SCAN+rVV10": {"on_each_member's_sign": {"agree": 2, "disagree": 0}, "on_each_pair's_order": {"agree": 1, "disagree": 0}, "mean_difference": 0.15, "mean_absolute_difference_as_percent_of_the_mean_size": 17.8, "mean_absolute_difference_in_changes_between_members_as_percent_of_their_mean_size": 1.2}, "rev-vdW-DF2 against r²SCAN+rVV10": {"on_each_member's_sign": {"agree": 2, "disagree": 0}, "on_each_pair's_order": {"agree": 1, "disagree": 0}, "mean_difference": 0.075, "mean_absolute_difference_as_percent_of_the_mean_size": 8.9, "mean_absolute_difference_in_changes_between_members_as_percent_of_their_mean_size": 4.1}, "RPBE against r²SCAN+rVV10": {"on_each_member's_sign": {"agree": 2, "disagree": 0}, "on_each_pair's_order": {"agree": 1, "disagree": 0}, "mean_difference": 0.45, "mean_absolute_difference_as_percent_of_the_mean_size": 53.3, "mean_absolute_difference_in_changes_between_members_as_percent_of_their_mean_size": 4.7}}}]}